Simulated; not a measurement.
{"property": "XPS core-level shifts at a defect", "host": "bixbyite Sc₂O₃", "formula": "Sc2O3", "space_group": "Ia-3", "defect": "a vacancy of O", "symbol": "v_O(+2)", "charge": 2, "series": ["Core-level shifts of the host's atoms around native defects in bixbyite Sc₂O₃"], "method": "Every value is calculated by DFT, and not measured, in the plane-wave PAW program VASP 6.6.1. The cell has 160 sites, on a lattice from r²SCAN in our DFT code, with one mean-value k-point, a cutoff of 410 eV and the PAW files O and Sc_sv. The start is the lowest state of this charge in an earlier search of many sites, shapes and spins, in r²SCAN and HSE06. Its relaxation is in the meta-GGA r²SCAN, as a closed shell. That state's bonds, charges and core levels are used to choose at most three atoms, within 5.5 Å of the defect. On that structure, r²SCAN, the screened hybrid HSE06 and the GGA PBEsol give each one's binding energy as the difference of two total energies (ΔSCF), without and with a whole core hole. Its electron leaves the cell, the valence electrons relax, and the atoms and the other core electrons are held. The hole has no spin, and there is no spin–orbit coupling. Such an energy holds a constant of the PAW file, so only its shift is given, from a reference in the same supercell. Our own code aligns each cell with the perfect one by its far atoms' core levels, and takes out the potential of a charged defect's images, as Kumagai and Oba's point charges (Phys. Rev. B 89, 195205) in the crystal's calculated static permittivity. Bader charges are from critic2, with the smooth valence density summed in the whole density's basins, so they can differ from all-electron ones. The warm-ups start from neutral atoms' density, which in a charged cell draws a harmless warning from VASP's mixer (BRMIX).", "definitions": "A positive shift is to a higher binding energy. It's that between two peaks of one sample, with one Fermi level, in the limit of few defects. A defect that moves the Fermi level also moves all the peaks together, which isn't counted. A charged defect's own potential is counted, with no screening by free carriers or by a nearby defect of the other sign. The initial-state part is from the Kohn–Sham core level in the ground state, and the screening part is the rest, which is negative where the electrons screen the hole better than at the reference. The final state is the one that an SCF with a closed shell reached, and there are no satellites, widths or intensities. Few atoms lie beside a dilute defect, so a shift doesn't show that its peak could be seen. A small v is a vacancy.", "lab_check": "This method missed its lab check, whose mark was a mean miss of 25%. On 36 shifts of a host's atom with one or two known bonds changed, r²SCAN's mean miss was 0.63 eV, or 56% of the measured shifts' mean size (59% in HSE06 and 52% in PBEsol). Of the 34 that were measured at 0.3 eV or more, it gave 33 the right sign and 1 almost no shift, but it gave the smaller shift of Si–H in silicon the wrong sign. All are lines of O, C, Si, Ge or As, so no metal's line was checked, and none was measured at a lone defect in a bulk crystal. They are of the same bond at a surface, at an interface or in a film, where its strain, screening and charge differ. Our shift was too large in 13 of the 14 where our defect was charged (mostly O–H), and too small in 15 of the 22 where it was neutral. On 6 shifts between two forms of a guest, mostly in heavily doped or implanted samples, r²SCAN's mean miss was 2.55 eV (89%), with every sign right. Most of that miss is from two shifts in SiO₂ between forms of opposite charge, which it made about 2.5 times too large.", "known_error": "In our tests in r²SCAN, a cell about twice as large moved 35 shifts at 16 charged defects by a mean 0.02 eV (1.5% of their mean size) and at most 0.08, and 12 shifts at 6 neutral ones by a mean 0.04 eV (6%) and at most 0.15, at a deep defect in silicon. A cutoff of 600 eV with harder PAW files for the light elements moved 20 shifts by a mean 0.01 eV (0.7%). Like atoms' core levels in the perfect cells differ by up to 0.04 eV, and mostly by under 0.01, so a shift of under 0.1 eV means little. Searching 61 defects again, with three times the random moves, found a lower state at 7 of their 183 stable charges (4%).", "lines": [{"line": "Sc 2p", "atom": "Sc3", "which": "the Sc whose bonds the defect changes most, or one of several such, which is on or near a site of its own, 2.3 Å from the nearest part of the defect", "neighbours_in_r²SCAN": "5 O at 1.96 to 2.09 Å", "Bader_charge_in_r²SCAN_e": 2.03, "against": "the line of Sc on the same kind of site in the perfect crystal", "shift_eV": {"r²SCAN": 0.41, "HSE06": 0.45, "PBEsol": 0.39}, "shift_from_the_mean_line_of_all_its_sites_eV": {"r²SCAN": 0.49, "HSE06": 0.54, "PBEsol": 0.46}, "agreement_between_methods": "The three methods agree on the sign. They span 0.06 eV, or 14% of their mean size.", "parts_in_r²SCAN_eV": {"initial_state": 0.45, "screening": -0.04}, "alignment_and_images_included_in_r²SCAN_eV": 0.37, "reference_sites_in_r²SCAN": [{"is_this_atom's": true, "share": 0.25, "neighbours": "6 O at 2.12 Å", "Bader_charge_e": 2.08, "shift_from_the_mean_eV": 0.07}, {"share": 0.75, "neighbours": "6 O at 2.08 to 2.16 Å", "Bader_charge_e": 2.07, "shift_from_the_mean_eV": -0.02}]}, {"line": "O 1s", "atom": "O9", "which": "of the O at and around the defect, the one with the largest initial-state shift, which is on or near a site of its own, 2.7 Å from the nearest part of the defect", "neighbours_in_r²SCAN": "4 Sc at 2.00 to 2.34 Å", "Bader_charge_in_r²SCAN_e": -1.4, "against": "the line of O in the perfect crystal", "shift_eV": {"r²SCAN": 0.72, "HSE06": 0.74, "PBEsol": 0.66}, "agreement_between_methods": "The three methods agree on the sign. They span 0.08 eV, or 11% of their mean size.", "parts_in_r²SCAN_eV": {"initial_state": 0.8, "screening": -0.08}, "alignment_and_images_included_in_r²SCAN_eV": 0.37, "reference_sites_in_r²SCAN": [{"neighbours": "4 Sc at 2.08 to 2.16 Å", "Bader_charge_e": -1.38}]}], "structure_in_r²SCAN": {"shape": "A 4-fold site of O is empty.", "largest_force_eV_per_Å": 0.02, "triplet_above_the_closed_shell_at_this_structure_and_k_point_eV": 3.71, "nearest_and_most_shifted_atoms": {"columns": "atom, x, y and z (Å from the defect's middle), Bader charge (e), and initial-state shift (eV; O 1s and Sc 2p) from its own site in the perfect crystal, or for one of the defect's own atoms from its reference", "rows": ["Sc1 -1.036 -1.177 -1.670 +2.01 +0.38", "Sc2 1.287 1.526 -1.235 +2.03 +0.33", "Sc3 -1.017 1.561 1.430 +2.03 +0.45", "Sc4 1.734 -0.808 1.466 +2.03 +0.44", "O5 0.460 0.088 -2.445 -1.41 +0.75", "O6 2.529 0.391 -0.045 -1.40 +0.74", "O7 0.384 0.434 2.499 -1.40 +0.73", "O8 0.442 2.590 0.337 -1.40 +0.64", "O9 -1.755 -1.994 0.009 -1.40 +0.80", "O10 -2.230 0.441 -2.231 -1.38 +0.47", "O11 -2.220 2.303 -0.081 -1.38 +0.52", "O12 0.483 -2.240 2.237 -1.38 +0.47", "O13 -2.318 0.152 2.229 -1.38 +0.51", "O14 2.606 -2.272 0.357 -1.38 +0.45", "O15 0.339 -2.623 -2.255 -1.38 +0.43", "Sc16 -0.933 -1.062 3.379 +2.08 +0.52", "O17 3.115 0.012 2.623 -1.35 +0.67", "O18 -2.348 -2.259 -2.722 -1.35 +0.71", "O19 2.734 2.366 -2.240 -1.36 +0.67", "O20 -1.914 2.842 2.606 -1.34 +0.75"]}, "primitive_cell_Å": ["4.9169 4.9169 4.9169", "4.9169 -4.9169 -4.9169", "-4.9169 4.9169 -4.9169"], "supercell_matrix": [[1, 2, 1], [-2, -1, -1], [-1, 0, 1]], "nearest_image_Å": 13.9}, "run_times": ["r²SCAN relaxation in VASP, with core levels and a triplet's single point (159 atoms): 1,261 s on 16 vCPUs (AMD EPYC).", "r²SCAN relaxation of the perfect cell in VASP, with core levels (160 atoms): 527 s on 16 vCPUs (AMD EPYC).", "r²SCAN single point in VASP, and its Bader charges in critic2, 2 runs (159 to 160 atoms): 238 to 361 s each on 16 vCPUs (AMD EPYC).", "r²SCAN single points without a core hole and with each, in VASP, from a semilocal warm-up, 3 runs (159 to 160 atoms): 602 to 1,855 s each on 16 vCPUs (AMD EPYC).", "HSE06 single point without a core hole, in VASP, from a semilocal warm-up, 2 runs (159 to 160 atoms): 1,832 to 2,402 s each on 16 vCPUs (AMD EPYC, Intel Xeon).", "HSE06 single point with a core hole, in VASP, from a semilocal warm-up, 5 runs (159 to 160 atoms): 1,544 to 2,953 s each on 16 vCPUs (AMD EPYC, Intel Xeon).", "PBEsol single points without a core hole and with each, in VASP, from a semilocal warm-up, 3 runs (159 to 160 atoms): 610 to 1,525 s each on 16 vCPUs (AMD EPYC).", "PBEsol single point without a core hole, in VASP, from a semilocal warm-up (160 atoms): 157 s on 16 vCPUs (AMD EPYC)."]}